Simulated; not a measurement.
{"what": "Decomposition of RhF6 in the gas", "formula": "RhF6", "about": "The first step by which one uncharged molecule falls into two, in the gas, which competes with atomic layer deposition. Routes of several steps, chains of radicals, reactions between molecules and those on surfaces weren't searched, and any of them can be far faster. The molecule is a precursor, a co-reactant or a possible by-product of a cycle that deposits a conductor, and may never have been made. Formulas show which atoms are joined, and no multiple bonds.", "method": {"program": "The DFT code, in Gaussian basis sets, with all electrons and scalar relativity (X2C), but for the values that are marked as in plane waves.", "search": "The learned potential OrbMol-v2 searched each species' shapes, conformers and spins. It also ranked the breaking of every bond outside a ring, and the usual eliminations, in which an atom or group moves through a ring of up to six to another that then leaves. It sought the saddles of up to six with low products. DFT followed the loss of each ligand from a metal, and what the potential found likeliest of the rest. Retro-ene steps, those that break two bonds of a ring, and most within one alkyl group weren't searched.", "structures": "The lowest few forms of each low spin, and the saddles, were relaxed in PBE0-D3(BJ), which also gave the harmonic vibrations. That used x2c-TZVPPall on C and H, and the energies' basis on other atoms.", "energies": "Single points on those structures, each with a search for lower electronic states, in x2c-TZVPPall (quadruple zeta from K on) with added diffuse functions, and with no counterpoise correction. Open shells are unrestricted, and so is a singlet where that lowers it. Each species has the spin that is lowest in ωB97M-V, which is the main method, and a saddle has the molecule's. ωB97M(2) is a double hybrid, which can fail badly for a partly filled d shell.", "CCSD(T)": "On restricted Hartree–Fock orbitals, in x2c-TZVPPall, plus MP2's change on going to x2c-QZVPPall with added diffuse functions. Hf to Hg instead have cc-pwCVTZ-PP and cc-pwCVQZ-PP, with core potentials. The valence is correlated, with any shells just under it. It isn't extrapolated to a complete basis.", "plane_waves": "Four functionals that are used on metals' surfaces are shown for comparison, and enter no rate. They are PAW single points on the same structures and spins, with 10 Å or more between periodic images, and cutoffs centred on 510 or 570 eV. RPBE has no dispersion, and optB88-vdW is close kin to rev-vdW-DF2, so their agreement shows little.", "thermal_terms": "An ideal gas of rigid rotors with unscaled harmonic vibrations, in one conformer. The entropy of modes under about 100 cm⁻¹ is damped by Grimme's formula. All the methods share these terms, and the spin–orbit shift.", "charges_and_bond_orders": "Intrinsic charges come from the DFT code's own form of intrinsic atomic orbitals, and bond orders are Wiberg–Mayer indices in similar orbitals.", "rates": "A channel with a saddle has transition-state theory's rate, with no tunnelling. One without is a rough ceiling, as no path was calculated: the equilibrium constant, times the rate at which its products would rejoin at every collision of hard spheres 5 Å across. That ceiling and kT/h cap every channel. A barrier to rejoining, a change of spin or the need to line up can make the real rate lower by powers of ten. Each is then slowed to 100 Pa of N2 by Lindemann and Hinshelwood's formula, with strong collisions and harmonic states. They're forward rates alone, and an error of 10 kJ/mol changes one 8-fold at 300 °C. The shared entropies' error can be tenfold too, and isn't in the spread."}, "check_against_measurements": "On 30 measured transition metals' bond enthalpies (nearly all to F, Cl or methyl, and none of them to Zr or Hf), ωB97M-V is off by a mean of 18 kJ/mol (4.8%), and passes the marks that were set beforehand. Those had too few cases like this molecule's fastest channel to check it. Against 5 measured rates of silanes' and aluminium alkyls' eliminations at high pressure, the rates were off by a mean factor of 18.1 in ωB97M-V, 19.8 in PBE0-D3(BJ) and 86.0 in r²SCAN-D4. As free-energy barriers, in ωB97M-V, 8 differences between them of over 0.2 eV (0.68 on average) were 29% off, and 100% had the right sign. So ωB97M-V missed our pass mark (tenfold, with differences under 50% off and 85% right in sign). No transition metal's rate was checked, nor the slowing at low pressure.", "searched": {"starts_of_the_molecule": 42, "channels_ranked_by_the_learned_potential": 2, "saddles_sought": 1, "saddles_that_it_found": 0}, "doubts": ["The total lacks RhF6 → RhF4 + F2, which has no rate but may be faster.", "Some of these results are doubtful; see the notes after them."], "channels": [{"reaction": "RhF6 → RhF5 + F", "how": "a ligand leaves the metal", "products_less_the_molecule": {"enthalpy_at_298_K_kJ_per_mol": {"ωB97M-V": 160.5, "PBE0-D3(BJ)": 192.4, "r²SCAN-D4": 269.2, "ωB97M(2)": 195.1, "CCSD(T)": 170.2}, "agreement": "They agree on its sign, and span 109 kJ/mol, or 68% of ωB97M-V's.", "the_same_in_plane_waves": {"rev-vdW-DF2": 296.9, "r²SCAN+rVV10": 275.7, "optB88-vdW": 289.0, "RPBE": 248.1}, "spin–orbit_shift_within_those_kJ_per_mol (self-consistent two-component PBE0's)": -3.9, "PBE0-D3(BJ)_entropy_at_298_K_and_1_bar_J_per_mol_K": 166}, "ceiling_on_the_forward_rate_at_300_°C": {"log10_per_s_in_100_Pa_of_N2": {"ωB97M-V": 1.2, "PBE0-D3(BJ)": -0.8, "r²SCAN-D4": -6.3, "ωB97M(2)": -0.9, "CCSD(T)": 0.7}, "in_ωB97M-V": {"at_high_pressure": {"log10_per_s": 4.0, "Arrhenius_energy_kJ_per_mol": 158, "log10_of_the_prefactor_per_s": 18.4}, "log10_of_the_share_of_10_Pa_of_this_reactant_that_this_step_alone_would_split_at_equilibrium": -1.0}}}, {"reaction": "RhF6 → RhF4 + F2", "how": "an elimination", "products_less_the_molecule": {"enthalpy_at_298_K_kJ_per_mol": {"ωB97M-V": 147.5, "PBE0-D3(BJ)": 195.0, "r²SCAN-D4": 296.3, "ωB97M(2)": 198.3, "CCSD(T)": 155.5}, "agreement": "They agree on its sign, and span 149 kJ/mol, or 101% of ωB97M-V's.", "the_same_in_plane_waves": {"rev-vdW-DF2": 295.4, "r²SCAN+rVV10": 302.3, "optB88-vdW": 294.8, "RPBE": 247.6}, "spin–orbit_shift_within_those_kJ_per_mol (self-consistent two-component PBE0's)": -1.0, "PBE0-D3(BJ)_entropy_at_298_K_and_1_bar_J_per_mol_K": 181}, "saddle": "In 48 tries the learned potential found no saddle that joins these, which doesn't show that there is none. It has no rate."}], "these_channels_together": {"conditions": "10 Pa of the vapour in 100 Pa of N2. In ωB97M-V at 300 °C the fastest is RhF6 → RhF5 + F, which has only a ceiling. It's for single molecules, with no oligomer counted.", "fastest_of_them_at_300_°C": "the same in every method", "log10_of_the_ceiling_on_the_forward_rate_per_s": {"100 °C": {"ωB97M-V": -5.1, "PBE0-D3(BJ)": -8.8, "r²SCAN-D4": -19.0, "ωB97M(2)": -9.1, "CCSD(T)": -6.2}, "200 °C": {"ωB97M-V": -1.2, "PBE0-D3(BJ)": -3.8, "r²SCAN-D4": -11.2, "ωB97M(2)": -4.0, "CCSD(T)": -1.9}, "300 °C": {"ωB97M-V": 1.2, "PBE0-D3(BJ)": -0.8, "r²SCAN-D4": -6.3, "ωB97M(2)": -0.9, "CCSD(T)": 0.7}, "400 °C": {"ωB97M-V": 2.8, "PBE0-D3(BJ)": 1.2, "r²SCAN-D4": -3.1, "ωB97M(2)": 1.1, "CCSD(T)": 2.3}}, "spread_across_methods_in_powers_of_ten": {"100 °C": 13.9, "200 °C": 10.0, "300 °C": 7.5, "400 °C": 5.9}, "°C_at_which_the_ceiling_on_the_forward_rate_reaches_0.01_per_s": {"ωB97M-V": 175, "PBE0-D3(BJ)": 255, "r²SCAN-D4": 445, "ωB97M(2)": 260, "CCSD(T)": 200}, "°C_at_which_RhF6 → RhF5 + F_alone_would_split_1%_of_10_Pa_of_its_reactant_at_equilibrium": {"ωB97M-V": 230, "PBE0-D3(BJ)": 330, "r²SCAN-D4": 570, "ωB97M(2)": 340, "CCSD(T)": 260}}, "species": [{"species": "RhF6", "spin_in_ωB97M-V": "quartet", "spins_relaxed_in_DFT": ["doublet", "quartet"], "other_low_spins'_electronic_energies_over_it_kJ_per_mol": {"broken-symmetry doublet": {"ωB97M-V": 46.5, "PBE0-D3(BJ)": 44.4, "r²SCAN-D4": 43.6, "ωB97M(2)": 42.1}}, "in_PBE0-D3(BJ)": {"ligands": [{"ligand": "F", "count": 6, "distances_Å": {"Rh–F": [1.811]}, "summed_bond_order": 0.68, "intrinsic_charge_e": -0.38}], "centre's_charge_e": {"intrinsic": 2.26, "Bader": 2.55}, "dipole_moment_D": 0.0, "highest_filled_level_eV": -12.22, "orbital_gap_eV": 4.05, "zero_point_energy_kJ_per_mol": 39.0, "entropy_at_298_K_J_per_mol_K": 351, "atoms_Å": "Rh 0.000 0.000 0.000; F 0.017 0.134 -1.806; F -1.557 -0.921 -0.082; F 1.558 0.920 0.083; F -0.016 -0.135 1.806; F 0.923 -1.554 -0.107; F -0.924 1.554 0.108"}}, {"species": "RhF5", "spin_in_ωB97M-V": "triplet", "spins_relaxed_in_DFT": ["singlet", "triplet", "quintet"], "other_low_spins'_electronic_energies_over_it_kJ_per_mol": {"broken-symmetry singlet": {"ωB97M-V": 25.0, "PBE0-D3(BJ)": 24.1, "r²SCAN-D4": 22.7, "ωB97M(2)": 24.6}, "quintet": {"ωB97M-V": 48.8, "PBE0-D3(BJ)": 34.0, "r²SCAN-D4": 16.5, "ωB97M(2)": 50.7}}, "in_PBE0-D3(BJ)": {"ligands": [{"ligand": "F", "count": 3, "distances_Å": {"Rh–F": [1.793]}, "summed_bond_order": 0.83, "intrinsic_charge_e": -0.32}, {"ligand": "F", "count": 2, "distances_Å": {"Rh–F": [1.846]}, "summed_bond_order": 0.62, "intrinsic_charge_e": -0.47}], "centre's_charge_e": {"intrinsic": 2.06, "Bader": 2.27}, "atoms_Å": "Rh 0.000 0.000 0.000; F 1.623 0.132 0.748; F -0.746 1.050 1.322; F -0.602 -1.476 0.843; F 0.052 1.430 -1.096; F 0.663 -1.057 -1.361"}}, {"species": "F", "spin_in_ωB97M-V": "doublet"}, {"species": "RhF4", "spin_in_ωB97M-V": "quartet", "spins_relaxed_in_DFT": ["doublet", "quartet", "sextet"], "other_low_spins'_electronic_energies_over_it_kJ_per_mol": {"broken-symmetry doublet": {"ωB97M-V": 58.8, "PBE0-D3(BJ)": 56.7, "r²SCAN-D4": 56.2, "ωB97M(2)": 57.7}}, "in_PBE0-D3(BJ)": {"ligands": [{"ligand": "F", "count": 4, "distances_Å": {"Rh–F": [1.815]}, "summed_bond_order": 0.73, "intrinsic_charge_e": -0.45}], "centre's_charge_e": {"intrinsic": 1.78, "Bader": 1.97}, "atoms_Å": "Rh 0.000 0.000 0.000; F 1.641 0.650 -0.425; F -1.641 -0.650 0.426; F 0.192 -1.304 -1.249; F -0.192 1.304 1.248"}}, {"species": "F2", "spin_in_ωB97M-V": "singlet", "in_PBE0-D3(BJ)": {"bond_lengths_Å": {"F–F": [1.38]}, "atoms_Å": "F 0.000 0.000 0.000; F -0.556 1.217 -0.320"}}], "relaxed_again_in_plane_waves": {"method": "From the same search, relaxed in rev-vdW-DF2 with the spin held, and with vibrations by finite differences. Its entropy is harmonic, at 1 bar, with softer modes raised to 50 cm⁻¹.", "species": [{"species": "RhF6", "in_rev-vdW-DF2": {"spin": "quartet", "entropy_at_298_K_J_per_mol_K": 355, "wavenumbers_cm⁻¹_(imaginary_as_negative)": "192 193 193 266 266 266 286 286 286 583 583 626 688 688 688"}, "other_low_spins'_electronic_energies_over_it_kJ_per_mol": {"doublet": {"rev-vdW-DF2": 32.6, "r²SCAN+rVV10": 43.2, "optB88-vdW": 31.7, "RPBE": 31.9}}}]}, "notes_on_the_results": {"doubts": ["The DFT code warned of RhF6 in CCSD(T) (reference not lowest), so that method's value is less sure.", "CCSD(T) is unsure for RhF4, whose T1 diagnostic is 0.040."]}, "run_times": ["search over shapes, conformers and spins, with the learned potential OrbMol-v2, 4 runs (2 to 7 atoms): 7 to 57 s each on 4 vCPUs (AMD EPYC).", "rev-vdW-DF2 relaxations and vibrations in plane waves, in the DFT code (7 atoms): 2,838 s on 8 vCPUs (AMD EPYC).", "single points in four functionals in plane waves, in the DFT code, 7 runs (1 to 7 atoms): 26 to 145 s each on 8 vCPUs (AMD EPYC).", "PBE0-D3(BJ) relaxations and vibrations, in the DFT code, 5 runs (1 to 7 atoms): 5 to 5,719 s each on 4 vCPUs (AMD EPYC).", "single points in four functionals, with PBE0's charges and bond orders, in the DFT code, 9 runs (1 to 7 atoms): 7 to 266 s each on 4 vCPUs (AMD EPYC).", "survey of the ways to fall apart, with the learned potential OrbMol-v2 (7 atoms): 22 s on 4 vCPUs (AMD EPYC).", "PBE0 single points without and with spin–orbit coupling, in the DFT code, 5 runs (2 to 7 atoms): 4 to 96 s each on 4 vCPUs (AMD EPYC).", "CCSD(T) in a triple-zeta basis, and MP2 in a quadruple-zeta one, in the DFT code, 3 runs (6 to 7 atoms): 681 to 847 s each on 16 vCPUs (AMD EPYC).", "CCSD(T) in a triple-zeta basis, and MP2 in a quadruple-zeta one, in the DFT code, in which at least one calculation stopped for want of memory (6 atoms): 736 s on 8 vCPUs (AMD EPYC).", "CCSD(T) in a triple-zeta basis, and MP2 in a quadruple-zeta one, in the DFT code, 2 runs (1 to 2 atoms): 4 s each on 4 vCPUs (AMD EPYC).", "search for a saddle point, with the learned potential OrbMol-v2 (7 atoms): 122 s on 4 vCPUs (AMD EPYC).", "CCSD(T) in a triple-zeta basis, and MP2 in a quadruple-zeta one, in the DFT code (5 atoms): 367 s on 8 vCPUs (AMD EPYC)."]}